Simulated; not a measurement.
{"formula": "YTaRh2", "space_group": "P4/mmm", "property": "optical response and colour of a metal", "method": {"name": "r²SCAN", "program": "dft", "known_error": "In our tests on 21 metals, its reflectance near 633 nm missed the measured one by 4 percentage points in the median, but by 19 to 28 in copper, TiN and AuAl₂, and in an earlier test by 38 in VN."}, "notes": ["The spectrum is that of independent particles, without local fields or spin–orbit coupling. The free electrons' damping isn't calculated, but taken as 0.1 eV. The transitions between bands are smeared by 0.1 eV, and their lifetimes, which would smooth peaks and dips, are left out.", "A reflectance is a flat surface's at normal incidence, and the colour is that of its mirror reflection in daylight. They and ε are means over polarisations. The film is free-standing and has that mean ε, and the sunlight is AM1.5G. The sphere is far smaller than the wavelength, and a value for a range is a mean over photon energy.", "The lowest plasmon is taken as the first energy at which ε₁ rises through zero with an ε₂ under 2, or under 5 if that zero is sharp. The strongest peak of energy loss can lie far higher. Over 8 eV ε₁ often grazes zero, so the plasmon can be many eV wide, and another zero could have counted. Its energy hasn't been tested against measurement."], "structure": {"cell": {"a": 3.155, "c": 7.305}, "sites": [["Y", "1a", 0, 0, 0], ["Ta", "1b", 0, 0, 0.5], ["Rh", "2h", 0.5, 0.5, 0.2975]], "relaxed_in": "r²SCAN", "starting_structure": "a calculated one from the Alexandria database"}, "values": {"unscreened_plasma_energy_of_free_electrons_eV": 4.12, "least_unscreened_plasma_energy_over_polarisations_eV": 2.57, "polarisation_of_plasmon_and_onset": "across c", "lowest_plasmon_eV": 11.9, "interband_onset_eV": null, "reflectance_percent": {"450 nm": 47, "550 nm": 48, "633 nm": 50, "650 nm": 50}, "permittivity_at_633_nm": {"ε1": 3.4, "ε2": 22}, "interband_ε2": {"0.5 eV": 47, "0.75 eV": 33, "1 eV": 31, "1.25 eV": 23, "1.5 eV": 18, "2 eV": 21, "3 eV": 13, "5 eV": 13}, "colour_CIELAB": {"L*": 75, "a*": 0, "b*": 2, "C*": 2}, "sunlight_absorbed_by_an_opaque_piece_percent": 45, "daylight_through_a_10_nm_film_percent": 25, "width_of_hyperbolic_range_eV": 0.0, "absorption_of_a_small_sphere_in_water_um2_per_um3": {"400 to 700 nm": 14, "700 to 1350 nm": 5.7}, "mean_interband_ε2_from_800_to_2500_nm": 29}, "ground_state": {"method": "r²SCAN", "program": "dft", "energy_above_hull_meV_per_atom": 88, "magnetic_order": "none"}, "notes_on_the_results": {"notes": ["The free electrons' plasma energy is 4.12 eV (4.7 across c and 2.6 along c). The plasmon is given for light polarised across c, where the crystal conducts best. That polarisation's ε₁ first rises through zero at 1.79 eV, but with an ε₂ of 13 that is too damped to count as a plasmon. The lowest zero that is sharp, or has little loss, is the plasmon at 11.90 eV.", "Up to 8 eV, the mean ε₂ of the transitions between bands has local peaks of 22 at 1.9 eV and 17 at 4.2 eV. For light polarised across c, the ε₂ of the transitions between bands is already over 1 at 0.3 eV, the lowest energy that is looked at, so no onset is given. A clear window, in which it stays under 1 just above the plasmon, is looked for only where the plasmon lies under 5 eV.", "At 633 nm, by axis, ε is 3.1 + 13i across c and 4.0 + 39i along c. Depending on the polarisation, it reflects 43% across c and 63% along c, a contrast of 20 points.", "The absorption of a small sphere of it in water has no strong, clear peak between 0.5 and 5 eV, but rises to 41 μm² per μm³ by 5 eV. The sphere's plasmon needs ε₁ near −3.5 and a small ε₂.", "From 0.57 eV to 1.78 eV, ε₁ is negative for one polarisation and positive for another, and that is the widest of several such stretches. But to count as hyperbolic it has to be larger in size than ε₂ in both, and no such range is 0.05 eV wide. Within that stretch it comes nearest at 0.71 eV, where ε is −30 + 48i across c and 13 + 20i along c."]}, "run_times": {"this_property": ["r²SCAN single point with independent-particle optics (4 atoms, 784 k-points, 196-point k-mesh for the optics, 73 bands, k·p interpolation between the k-points): 28 s on 4 vCPUs (AMD EPYC)."]}}